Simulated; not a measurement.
{"formula": "RbKNbBr6", "space_group": "P-31c", "property": "magnetic ground state among collinear orders", "method": {"name": "r²SCAN+rVV10", "program": "dft", "known_error": "On insulators without a U in our tests, it told rightly whether a magnet has a net moment or is an antiferromagnet in 124 of 135, missed measured ordered moments by 0.4 μB on average, and gave an order to 9 of 22 that really have none. Its competing phases and elements may have used any of our builds. Put on one zero, their energies agreed within 0.13 meV per atom in nine of ten, but about one magnetic run in fifty ended in another state."}, "notes": ["The moments are spins alone, and a site's is that within a sphere whose radius is about 0.4 of its atom's shortest bond. That holds only a third to three quarters of a 4d or 5d ion's spin.", "Without a U, the gap in r²SCAN+rVV10 of a compound with moments on an open d shell can be several times too narrow."], "caution": "Some of these results are doubtful; see the notes after them.", "values": {"magnetic_order": "ferromagnetic", "kind_of_order_is_decided_in_this_method": false, "net_moment_μB_per_formula_unit": 1.0, "magnetisation_T": 0.035, "site_moments_μB": {"Nb": 0.7}, "list_of_orders_from_another_structure_or_filling": [{"order": "parallel spins", "energy_meV_per_magnetic_atom": 0}, {"order": "spins opposed in all of the Nb–Nb pairs at 7.70 Å, none at 7.72 Å and half at 7.74 Å", "energy_meV_per_magnetic_atom": 0.3}, {"order": "spins opposed in none of the Nb–Nb pairs at 7.70 Å, none at 7.72 Å and all at 7.74 Å", "energy_meV_per_magnetic_atom": 0.9}, {"order": "spins opposed in none of the Nb–Nb pairs at 7.70 Å, all at 7.72 Å and half at 7.74 Å", "energy_meV_per_magnetic_atom": 1.1}]}, "structure": {"cell": {"a": 7.875, "c": 12.477}, "sites": [["Rb", "2b", 0, 0, 0], ["K", "2c", "1/3", "2/3", 0.25], ["Nb", "2d", "2/3", "1/3", 0.25], ["Br", "12i", 0.0637, 0.4033, 0.6293]], "relaxed_in": "r²SCAN+rVV10", "starting_structure": "a calculated one from the Alexandria database"}, "ground_state": {"method": "r²SCAN+rVV10", "program": "dft", "energy_above_hull_meV_per_atom": 79}, "notes_on_the_results": {"notes": ["By their coarse meshes of k-points, the list's energies can be several meV off.", "The runs in the list of orders had another structure, spin state or filling of the orbitals than the ground state, so their energies don't measure the coupling of its spins.", "The magnetic order is undecided, since the lowest states are too close to rank with confidence. One of them has opposed spins and no net moment, and the values are for another. The spins lie 7.7 Å or more apart and hardly couple, so they would be paramagnetic at all but the lowest temperatures.", "This is the lowest state found from 19 collinear starts. The list's distances and energies, per Nb, are from rougher runs with fewer k-points, on one structure close to the final one. With the two compared states relaxed and with the full k-points, the best other state lies 0.3 meV per Nb higher. In the rougher runs, an opposed order at +0.3 meV per Nb has a gap in r²SCAN+rVV10 that is 0.13 eV wider than parallel spins'. The list leaves out further states, from +1.2 up.", "Parallel spins gain 118 meV per Nb on leaving the crystal's symmetry, under which the electrons share a degenerate level's orbitals equally. That comes from filling some of those orbitals rather than others, together with the distortion, and mostly from the filling if the atoms hardly move.", "A distortion to a lower symmetry strains the crystal by up to 0.2% and shifts atoms by up to 0.04 Å, which is averaged out in the structure that is given."]}}